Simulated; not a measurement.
{"formula": "MgCdGe2P4", "space_group": "I-4", "property": "vacancy", "of": {"defect": "Cd vacancy", "charge": 0}, "method": {"name": "r²SCAN supercell, relaxed in a fixed cell", "program": "dft", "known_error": "In 25 pure metals the vacancy's energy was 0.3 eV from the measured one on average and up to 1.1 eV off, and five vacancies other than O's in compounds with a gap were 0.2 to 1.1 eV too low; no alloy or metallic compound was checked, and of magnetic compounds only two oxides, whose O vacancies were 0.3 and 0.9 eV too high."}, "notes": ["It is in a supercell of 64 atoms that repeats every 11.5 Å.", "In the compound the chemical potential of Cd is at most its element's, and wherever it is lower, the vacancy costs less by as much.", "This functional tends to spread holes that may really be localised, with a distortion and a deep level, and no starting structure was made to localise a single one.", "Only the neutral defect was calculated, though in a crystal with a gap a charged one may cost less.", "The remaining notes are on the crystal's structure and ground state.", "The gap in r²SCAN is typically 20 to 30% too narrow, by our tests."], "caution": "Some of these results are doubtful; see the notes after them.", "structure": {"cell": {"a": 5.76, "c": 10.725}, "sites": [["Mg", "2a", 0, 0, 0], ["Cd", "2c", 0, 0.5, 0.25], ["Ge", "2b", 0, 0, 0.5], ["Ge", "2d", 0, 0.5, 0.75], ["P", "8g", 0.218, 0.2529, 0.6233]], "relaxed_in": "r²SCAN", "starting_structure": "a calculated one from the Open Quantum Materials Database"}, "values": {"formation_energy_with_its_atom_put_in_its_element_eV": 3.28, "the_same_with_no_atom_moved_eV": 3.73, "element_as": "hcp Cd (space group P6_3/mmc)", "change_of_net_moment_muB": null}, "ground_state": {"method": "r²SCAN", "program": "dft", "energy_above_hull_meV_per_atom": 0, "magnetic_order": "none"}, "notes_on_the_results": {"notes": ["Relaxing moves the nearest atoms: 4 P by 0.21 Å inwards.", "It has no moment. A state with 1.8 μB lies 0.09 eV lower in this cell. It was set aside, since it lies higher once each has its estimated correction for band filling. That estimate is rough for such a vacancy, so its moment is unsure. The crystal's gap in r²SCAN is 1.76 eV, and the vacancy leaves 2.0 holes in the valence band or near it. Electrons or holes crowd the band of so small a cell, and an estimate of that, 0.13 eV, has been taken off the energy. Even so, the vacancy's energy can lie 0.5 eV from a lone one's.", "A learned potential (PET-OMat) gave DFT its first guess, and found no other low minimum by pushing the atoms around this vacancy. Two further starting structures for DFT had a new bond between two of the vacancy's anions. Those gave no clearly lower form. Also relaxed: the same site from a starting structure with bonded anions, 0.25 eV higher (its largest move is P's 1.25 Å and its shortest new contact is P–P at 2.27 Å)."]}, "run_times": {"this_property": ["The learned potential PET-OMat, relaxations of a supercell with a vacancy (63 atoms, 1 defect position): 26 s on 16 vCPUs (Intel Xeon).", "r²SCAN relaxation in a fixed cell, 6 runs (9 k-points): from 22 s (63 atoms, 5 steps) to 79 s (63 atoms, 9 steps) on 16 vCPUs (AMD EPYC), summing to 5.0 min.", "r²SCAN single point, 9 runs (63 atoms): from 16 s (9 k-points) to 60 s (9 k-points, spin-polarised) on 16 vCPUs (AMD EPYC), summing to 5.8 min.", "r²SCAN single point, 2 runs (8 atoms): 9 s (72 k-points) and 12 s (128 k-points) on 4 vCPUs (AMD EPYC).", "Together these used 3.0 vCPU-hours.", "Its runs, timed or not, include those on the perfect crystal, but not any shared ones behind its element's energy."]}}